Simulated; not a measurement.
{"formula": "GaSe", "space_group": "P-6m2", "property": "point defect", "of": {"defect": "As on Se's site", "site": ["Se", "2i", "2/3", "1/3", 0.1478]}, "method": {"name": "HSE06 supercell at one k-point, with the atoms held where r²SCAN+rVV10 left them after a search in PBEsol, and corrected for its size", "program": "VASP 6.6.1, with our DFT code for the band gap and the permittivities, and pydefect 0.10.1 for the correction", "known_error": "Only two deep acceptors' levels were checked, which were 0.06 and 0.13 eV deeper than measured."}, "notes": ["Only the nearest neighbours are listed, so longer bonds may be left out.", "The remaining notes are on the crystal's structure and ground state.", "The gap in r²SCAN+rVV10 is typically 20 to 30% too narrow, by our tests."], "caution": "Some of these results are doubtful; see the notes after them.", "structure": {"cell": {"a": 3.755, "c": 16.06}, "sites": [["Ga", "2g", 0, 0, 0.0757], ["Ga", "2h", "1/3", "2/3", 0.4243], ["Se", "2g", 0, 0, 0.3523], ["Se", "2i", "2/3", "1/3", 0.1478]], "relaxed_in": "r²SCAN+rVV10", "starting_structure": "a measured one from the Crystallography Open Database"}, "values": {"host_band_gap_eV": 1.84, "stable_charges": [0, -1], "transition_levels": [{"charges": "0/-1", "above_valence_band_eV": null, "below_conduction_band_eV": null}]}, "ground_state": {"method": "r²SCAN+rVV10", "program": "our DFT code", "energy_above_hull_meV_per_atom": 0, "magnetic_order": "none"}, "notes_on_the_results": {"notes": ["Charges from +1 to −1 were calculated, in a supercell of 56 atoms whose images lie 9.9 Å apart. There, at one mean-value k-point, away from Γ, VASP relaxed eight defect structures with PBEsol, and then, with r²SCAN+rVV10, the best at each charge that the defect held. A relaxation stops, often at its first step in the second functional, once it is predicted to gain under 4 meV more in the first or 8 meV in the second, and that gain is counted. One that runs out of steps may have up to 50 meV left. The size correction (after Kumagai and Oba) uses a static permittivity taken as 6.1 to 10.4 by axis. In our DFT code's perturbation theory with r²SCAN a polar vibration is too near zero in frequency to fix the permittivity, and that vibration is taken as real and very soft. Of two sites it is on the one that is lowest at a charge of −1, by 0.04 eV in PBEsol. Its other charges were started only there, and on another site its levels may differ.", "VASP then ran HSE06 on two of the defect's structures and on the perfect cell, with the atoms held. Those are the states that were stable in r²SCAN or might become so, and the hybrid hasn't tested any other charge. The valence-band top is the perfect cell's highest level, moved by r²SCAN's step from its k-point to the true top, and the gap of 1.8 eV is HSE06's by our DFT code.", "A carrier that is widely spread in r²SCAN isn't shown to be localised in the hybrid. In so small a cell its exchange with itself and the size correction then make its level too deep, so that isn't settled. In our tests such acceptors came out 0.15 to 0.35 eV deeper than measured.", "As the Fermi level rises through the gap, the defect's charge goes from 0 to −1. (0/−1) isn't settled, and came out 0.18 eV above the valence-band top and 1.66 eV below the conduction-band bottom. No positive state was found to be stable in the gap.", "Counting from the valence-band top, the study from r²SCAN+rVV10's energies, in the same gap, has (0/−1) shallow, about 0.061 eV from the valence-band top by a hydrogen-like model.", "At a charge of −1, it has 3 Ga at 2.42 Å, where Se had 3 Ga at 2.46 Å. At a charge of 0, with one unpaired electron and 40% of the atoms' spin on one As, it has 3 Ga at 2.40 Å, where Se had 3 Ga at 2.46 Å."]}, "run_times": {"this_property": ["Our DFT code, r²SCAN single point, 2 runs (8 atoms): 8 s (72 k-points) and 13 s (300 k-points) on 4 vCPUs (AMD EPYC).", "Our DFT code, r²SCAN single point with band energies, 3 runs (8 atoms): from 9 s (128 k-points, bands at 4 k-points) to 17 s (72 k-points, bands at 56 k-points) on 4 vCPUs (AMD EPYC), summing to 36 s.", "Our DFT code, HSE06 single point with band energies (8 atoms, 98 k-points, bands at 3 k-points): 63 s on 16 vCPUs (AMD EPYC).", "Our DFT code, r²SCAN DFPT Γ-point phonons, permittivity and Born charges with their ground state (8 atoms, 128 k-points, 432-point k-mesh for the density and further k-points of its own for the field's response): 59 s on 16 vCPUs (AMD EPYC).", "pydefect, finite-size charge corrections, 8 runs: 2 to 3 s each on 4 vCPUs, summing to 18 s.", "Its runs, timed or not, include those on the perfect crystal, and the semilocal search for the defect's structures."]}}